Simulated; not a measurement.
{"formula": "NbSbO4", "space_group": "Pnna", "property": "Seebeck coefficient against doping and temperature", "of": {"carriers": "electrons"}, "method": {"name": "Boltzmann equation at a constant relaxation time, on r²SCAN's bands with spin–orbit coupling", "program": "The DFT code and BoltzTraP2 26.3.1", "known_error": "In our only tests with gaps over 1 eV in r²SCAN, on three oxides and TiCoSb, whose gaps reach 2.2 eV, it fell short of all 14 measured coefficients, typically by a third. Our checks add no k-points between the lines that a note describes, so a value can occasionally be off by several times what they show, above all where many bands cross near an edge, as in a supercell."}, "notes": ["Each mass is that of one parabolic band with as many electrons and the same conductivity or Seebeck coefficient.", "The values without an axis are for grains of all orientations side by side.", "While one sign of carrier conducts, the coefficient depends on how the relaxation time changes with energy, and not on its length. The second set of values has scattering in proportion to the density of states, which in doped crystals missed measurements by more, nearly always falling short, and sometimes had the wrong sign.", "Doping only moves the Fermi level in the static crystal's bands, which is crude at 10²¹ per cm³. Phonon drag and polarons are left out, and whether the crystal can be so doped or so heated isn't calculated.", "The remaining notes are on the crystal's structure and ground state.", "The gap in r²SCAN is typically 20 to 30% too narrow, by our tests."], "caution": "Some of these results are doubtful; see the notes after them.", "structure": {"cell": {"a": 5.585, "b": 11.889, "c": 4.994}, "sites": [["Nb", "4d", 0.1358, 0.25, 0.25], ["Sb", "4c", 0.25, 0, 0.6929], ["O", "8e", 0.0792, 0.0949, 0.4175], ["O", "8e", 0.1537, 0.6991, 0.5078]], "relaxed_in": "r²SCAN", "starting_structure": "a calculated one from the Materials Project"}, "values": {"net_doping_per_cm3": [1e+18, 1e+19, 1e+20, 1e+21], "seebeck_coefficient_microvolt_per_K": {"300 K": [-634, -436, -242, -75], "600 K": [-718, -519, -323, -142], "900 K": [-772, -573, -376, -188]}, "seebeck_coefficient_with_scattering_by_density_of_states_microvolt_per_K": {"300 K": [-594, -396, -205, -37], "600 K": [-665, -467, -270, -82], "900 K": [-710, -512, -314, -124]}, "seebeck_coefficient_by_axis_microvolt_per_K": {"a": {"300 K": [-638, -440, -246, -84], "600 K": [-725, -527, -330, -148], "900 K": [-778, -580, -382, -193]}, "b": {"300 K": [-622, -424, -229, -45], "600 K": [-690, -492, -294, -111], "900 K": [-741, -543, -346, -160]}, "c": {"300 K": [-645, -447, -252, -88], "600 K": [-734, -536, -339, -157], "900 K": [-787, -588, -391, -201]}}, "conductivity_over_relaxation_time_1e18_per_ohm_m_s": {"300 K": [0.014, 0.14, 1.5, 14], "600 K": [0.013, 0.13, 1.3, 12], "900 K": [0.011, 0.11, 1.1, 10]}, "conductivity_over_relaxation_time_by_axis_1e18_per_ohm_m_s": {"a": {"300 K": [0.017, 0.17, 1.7, 18], "600 K": [0.017, 0.17, 1.6, 16], "900 K": [0.015, 0.15, 1.5, 14]}, "b": {"300 K": [0.015, 0.15, 1.5, 11], "600 K": [0.012, 0.12, 1.1, 8.8], "900 K": [0.0087, 0.087, 0.85, 7.1]}, "c": {"300 K": [0.012, 0.12, 1.2, 13], "600 K": [0.012, 0.12, 1.2, 12], "900 K": [0.011, 0.11, 1.1, 11]}}, "fermi_level_above_the_conduction_band_bottom_eV": {"300 K": [-0.13, -0.07, 0.0, 0.12], "600 K": [-0.31, -0.19, -0.06, 0.09], "900 K": [-0.52, -0.34, -0.16, 0.05]}, "conductivity_mass_in_electron_masses": {"300 K": [2.0, 2.0, 1.9, 2.0], "600 K": [2.1, 2.1, 2.1, 2.3], "900 K": [2.5, 2.5, 2.5, 2.7]}, "seebeck_mass_in_electron_masses": {"300 K": [3.0, 3.0, 2.9, 2.6], "600 K": [2.8, 2.8, 2.8, 2.8], "900 K": [2.9, 2.9, 2.9, 2.9]}, "highest_power_factor_over_relaxation_time_1e10_W_per_m_K2_s": {"300 K": 11, "600 K": 25, "900 K": 37}, "doping_at_that_power_factor_per_cm3": {"300 K": 3e+20, "600 K": 9e+20, "900 K": 1e+21}, "seebeck_coefficient_at_that_power_factor_microvolt_per_K": {"300 K": -148, "600 K": -152, "900 K": -188}, "gap_of_these_bands_eV": 2.81}, "ground_state": {"method": "r²SCAN", "program": "dft", "energy_above_hull_meV_per_atom": 0, "magnetic_order": "none"}, "notes_on_the_results": {"notes": ["The bands have a gap of 2.81 eV, against a gap of 2.82 eV without spin–orbit coupling.", "Within 0.3 eV of their bottom, the conduction bands have minima at a point near k = (0.5, 0.14, 0.49) (2 valleys), at the zone-boundary point k = (0.5, 0, 0.5) (one valley, 0.02 eV higher), at Γ (one valley, 0.19 eV higher), at a point near k = (0.49, 0.33, 0.49) (2 valleys, 0.23 eV higher) and further off at other points. Here k is in the reciprocal axes of the conventional cell. Valleys with a barrier of under 15 meV between them count as one. Where two bands cross, the interpolation can make the crossing look like a valley.", "The sums count the calculated bands' states within 1.2 eV of the band edges, with BoltzTraP2's limit on the Fermi function's argument (fd._FD_XMAX) set to 60. For the second set, our script finds the mean squared velocity at each energy in bins of 0.005 meV, on up to eight randomly shifted k-meshes.", "BoltzTraP2 interpolated the bands from 720 k-points that symmetry leaves distinct, and misses further points near the edges by about 1 meV. The crystal's lattice planes lie up to 11.9 Å apart, so each k-point near a band edge was put on a line of 16 across the zone, at right angles to those planes. As a check, the sums were repeated with lines of half as many, and with a Fourier series that is smoother from one line to the next, each time with other random shifts. That changes the given tables of Seebeck coefficients and conductivities by 2% or less, with a coefficient's size taken as at least 86 μV/K and at most 500.", "The highest power factor is sought among the dopings of 10¹⁷ to 10²¹ per cm³ that give the coefficient the carriers' own sign, and leave the Fermi level within 0.5 eV of the gap. At 900 K it is still rising at one of those limits."]}, "run_times": {"this_property": ["r²SCAN+SOC single point with band energies, 3 runs (24 atoms, 24 k-points): from 19 s (bands at 14 k-points) to 2.0 min (bands at 159 k-points) on 16 vCPUs (AMD EPYC), summing to 2.8 min.", "r²SCAN+SOC single point with band energies, 4 runs (24 atoms, 24 k-points, bands at 140 k-points): 81 s to 3.7 min each on 16 vCPUs (Intel Xeon), summing to 11 min.", "BoltzTraP2, band interpolation and Boltzmann transport, 3 runs (24 atoms, 17 bands): from 22 s (395 irreducible k-points) to 26 s (720 irreducible k-points) on 4 vCPUs (AMD EPYC), summing to 74 s.", "BoltzTraP2, band interpolation and search for valleys (24 atoms, 17 bands, 166 irreducible k-points): 2 s on 4 vCPUs (Intel Xeon).", "Together these used 3.7 vCPU-hours."]}}